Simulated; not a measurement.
{"formula": "C9H8N2O2S", "space_group": "P2_1", "property": "effective masses", "method": {"name": "r²SCAN+rVV10 without spin–orbit coupling or phonons, as the bare bands' conductivity masses, averaged over each edge's carriers at 300 K", "program": "The DFT code and BoltzTraP2 26.3.1"}, "notes": ["A carrier's mass is the harmonic mean over directions.", "The distance to the next band is the least at one k-point, among the states within 0.1 eV of the edge.", "Coordinates of k are in the reciprocal axes of the conventional cell.", "The remaining notes are on the crystal's structure and ground state.", "In a crystal of molecules, the gap in r²SCAN+rVV10 was typically 35 to 45% narrower than by G₀W₀ in our tests."], "caution": "Some of these results are doubtful; see the notes after them.", "values": {"electron_mass_mₑ": 3.3, "electron_masses_by_direction_mₑ": {"at 3° from the normal to the ab plane": 1.9, "along b": 3.8, "at 3° from a": 10}, "electron_density_of_states_mass_mₑ": 5.0, "effective_density_of_conduction_states_at_300_K_per_cm3": 2.8e+20, "conduction_bottom_at": "near k = (0, 0.36, 0.5)", "distance_to_the_next_conduction_band_eV": 0.0, "hole_mass_mₑ": 5.1, "hole_masses_by_direction_mₑ": {"along c": 2.3, "along b": 10, "along a": 22}, "hole_density_of_states_mass_mₑ": 9.8, "effective_density_of_valence_states_at_300_K_per_cm3": 7.7e+20, "valence_top_at": "near k = (0.5, 0.37, −0.5)", "distance_to_the_next_valence_band_eV": 0.0}, "structure": {"cell": {"a": 9.129, "b": 4.834, "c": 10.002, "beta": 91.36}, "sites": [["C", "2a", 0.0792, 0.0268, 0.2026], ["C", "2a", 0.0877, 0.22, 0.1007], ["C", "2a", 0.1992, 0.8565, 0.2316], ["C", "2a", 0.2145, 0.2439, 0.0265], ["C", "2a", 0.2511, 0.308, 0.4716], ["C", "2a", 0.2704, 0.9816, 0.6227], ["C", "2a", 0.3016, 0.5, 0.3673], ["C", "2a", 0.3269, 0.8779, 0.159], ["C", "2a", 0.3329, 0.072, 0.0561], ["H", "2a", -0.0192, 1.0067, 0.2605], ["H", "2a", -0.0062, 0.3511, 0.0783], ["H", "2a", 0.041, 0.9971, 0.6462], ["H", "2a", 0.2205, 0.3951, 0.9467], ["H", "2a", 0.3365, 0.3812, 0.2803], ["H", "2a", 0.3958, 0.6187, 0.4055], ["H", "2a", 0.4209, 0.7477, 0.1813], ["H", "2a", 0.4322, 0.087, -0.0008], ["O", "2a", 0.1812, 0.6747, 0.3352], ["O", "2a", 0.3491, 0.1348, 0.5321], ["N", "2a", 0.12, 0.2784, 0.5126], ["N", "2a", 0.1337, 0.0776, 0.6083], ["S", "2a", 0.3424, 0.7423, 0.7211]], "relaxed_in": "r²SCAN+rVV10", "starting_structure": "a measured one from the Crystallography Open Database"}, "ground_state": {"method": "r²SCAN+rVV10", "program": "dft", "energy_above_hull_meV_per_atom": 295, "magnetic_order": "none"}, "notes_on_the_results": {"notes": ["HSE06 puts the valence top at zone-boundary point k = (0.5, 0, −0.5), so the holes' masses may differ from these.", "The remaining notes are on the crystal's structure and ground state.", "Its volume ends 6% smaller than in the measured structure from which it began. The calculation leaves out thermal and zero-point expansion."], "on_the_method": {"known_error": "We have no test on crystals of molecules or on bands as narrow as its electrons' and holes', whose masses depend strongly on the functional, and whose real carriers often hop as small polarons."}}, "run_times": {"this_property": ["r²SCAN+rVV10 single point with band energies, 7 runs (44 atoms, 24 k-points): from 7 s (bands at 1 k-point) to 50 s (bands at 320 k-points) on 16 vCPUs (AMD EPYC), summing to 3.5 min.", "BoltzTraP2, band interpolation and Boltzmann transport (44 atoms, 10 bands, 567 irreducible k-points): 16 s on 4 vCPUs (AMD EPYC).", "Together these used 57 vCPU-minutes."]}}